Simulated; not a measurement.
{"formula": "NbRuIrZn", "space_group": "F-43m", "property": "Mössbauer parameters", "of": {"nucleus": "193Ir"}, "method": {"name": "r²SCAN", "program": "dft", "known_error": "In our tests its isomer shifts missed 7 measured ones by 0.12 mm/s on average, of a range of 2.5, but none was in an alloy."}, "notes": ["The parameters are for atoms at rest. They are calculated with harder PAW data than usual. Velocities are for the γ ray of 73 keV.", "The isomer shift is against Ir metal, from the density at the nucleus by a straight line that is fitted to the measured shifts of 7 sites. So few sites make the known error itself unsure, and five of them are complex ions, which we calculated in salts of our own choice.", "The line was fitted to shifts from −2.26 to +0.26 mm/s, so one outside that range may be further off.", "The values leave out spin–orbit coupling."], "structure": {"cell": {"a": 6.169}, "sites": [["Nb", "4a", 0, 0, 0], ["Ru", "4c", 0.25, 0.25, 0.25], ["Ir", "4d", 0.75, 0.75, 0.75], ["Zn", "4b", 0.5, 0.5, 0.5]], "relaxed_in": "r²SCAN", "starting_structure": "a calculated one from the Open Quantum Materials Database"}, "values": {"sites": {"Ir": {"isomer_shift_mm_per_s": 0.31, "quadrupole_splitting_mm_per_s": 0}}}, "ground_state": {"method": "r²SCAN", "program": "dft", "energy_above_hull_meV_per_atom": 0, "magnetic_order": "none"}, "notes_on_the_results": {"notes": ["By Löwdin's projections, Ir's d orbitals hold 8.07 electrons. These counts move charge from anions to cations, so they compare only between sites with like neighbours, and to about 0.03 electron."]}, "run_times": {"this_property": ["r²SCAN single point with electric field gradients, 2 runs (4 atoms, 800 eV cutoff): 47 s (19×19×19 k-mesh) and 1.9 min (26×26×26 k-mesh) on 4 vCPUs (AMD EPYC).", "r²SCAN single point (4 atoms, 15×15×15 k-mesh): 17 s on 4 vCPUs (AMD EPYC).", "Together these used 12 vCPU-minutes."]}}